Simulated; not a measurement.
{"formula": "Cu4NiSi2S7", "space_group": "P1", "property": "pair of antisites", "of": {"defect": "Cu and Ni on each other's sites", "charge": 0}, "method": {"name": "r²SCAN supercell, relaxed in a fixed cell", "program": "dft", "known_error": "It wasn't checked against measurement; in our tests larger cells changed it by up to 0.52 eV, and may change it by more where the two atoms aren't neighbours or leave their sites."}, "notes": ["Two nearby atoms of unlike elements, from among Cu, Ni and Si, were exchanged in an antiferromagnetic supercell of 84 atoms that repeats every 10.5 Å, and all atoms were relaxed in the fixed cell.", "This functional tends to spread holes that may really be localised, with a distortion and a deep level, and no starting structure was made to localise a single one.", "Only the neutral defect was calculated, though in a crystal with a gap a charged one may cost less.", "An element's sites are numbered in the order in which the structure lists them.", "The remaining notes are on the crystal's structure and ground state.", "r²SCAN can choose the wrong magnetic order, or give one to a crystal that really has none."], "caution": "The crystal's structure or ground state is in some doubt; see the notes after the results.", "structure": {"cell": {"a": 5.259, "b": 6.297, "c": 8.149, "alpha": 97.34, "beta": 91.12, "gamma": 114.22}, "sites": [["Cu", "1a", 0, 0, 0], ["Cu", "1a", 0.13, 0.2935, 0.4271], ["Cu", "1a", 0.4179, 0.8525, 0.2955], ["Cu", "1a", 0.5774, 0.1567, 0.7214], ["Ni", "1a", 0.3073, 0.6054, 0.8704], ["Si", "1a", 0.7184, 0.4239, 0.1436], ["Si", "1a", 0.8825, 0.7225, 0.5755], ["S", "1a", 0.0859, 0.7016, 0.0808], ["S", "1a", 0.2361, 0.0014, 0.507], ["S", "1a", 0.4003, 0.3008, 0.9424], ["S", "1a", 0.5589, 0.5693, 0.3618], ["S", "1a", 0.6937, 0.8561, 0.7685], ["S", "1a", 0.8019, 0.1437, 0.2093], ["S", "1a", 0.9748, 0.4462, 0.6494]], "relaxed_in": "r²SCAN", "starting_structure": "a measured one from the Crystallography Open Database"}, "values": {"energy_to_exchange_two_nearby_atoms_eV": 0.16}, "ground_state": {"method": "r²SCAN", "program": "dft", "energy_above_hull_meV_per_atom": 4, "magnetic_order": "antiferromagnetic"}, "notes_on_the_results": {"notes": ["The cheapest pair is Cu4–Ni (3.77 Å), whose exchange takes 0.16 eV.", "The mean distance to the atoms that were nearest to each site goes from 2.29 to 2.27 Å with Ni on Cu4's site (4 S) and from 2.28 to 2.29 Å with Cu on Ni's site (4 S).", "The exchanged atoms' moments: Ni −1.2 μB, against −1.2 on its own site. Each is counted in a sphere whose size follows the atom's shortest bond, so part of a change can come from that. It has a net moment of 0.07 μB. The crystal's gap in r²SCAN is 0.21 eV, and the swap leaves 1.0 holes in the valence band or near it.", "A learned potential (PET-OMat) gave DFT its first guesses, and found no other low minimum by pushing the atoms around this pair, leaving aside any in which it goes back. Also relaxed: Cu1–Ni (3.51 Å), 0.02 eV higher; Cu4–Ni (3.56 Å), 0.03 eV higher; Cu1–Ni (3.78 Å), 0.04 eV higher; Cu1–Ni (3.55 Å), 0.05 eV higher; Cu3–Ni (3.54 Å), 0.06 eV higher; Cu4–Ni (3.74 Å), 0.08 eV higher; Cu2–Ni (3.79 Å), 0.08 eV higher. Further pairs were relaxed only with that potential, which puts Ni–Si2 (3.79 Å), Ni–Si1 (3.72 Å), Ni–Si1 (3.66 Å) and 18 more higher, though it can misrank them.", "The remaining notes are on the crystal's structure and ground state.", "The crystal's relaxation began in space group C2 with 14 atoms in the primitive cell, and didn't keep that symmetry.", "The pattern of the opposed spins is in doubt, since the order that was lowest in rougher runs seems to lack a change of structure by which the ground state gained.", "Calculated moments can open a gap as narrow as this crystal's in one that is really a metal, as r²SCAN's do in TaSe₂, though a real gap may also be wider."]}, "run_times": {"this_property": ["The learned potential PET-OMat, relaxations of a supercell with an antisite pair (84 atoms, 29 defect positions): 36 s on 16 vCPUs (Intel Xeon).", "r²SCAN relaxation in a fixed cell, 10 runs (84 atoms, 8 k-points, spin-polarised): from 92 s (5 steps) to 4.2 min (6 steps) on 16 vCPUs, summing to 28 min.", "r²SCAN single point, 42 runs (spin-polarised): from 53 s (84 atoms, 8 k-points) to 8.5 min (84 atoms, 32 k-points) on 16 vCPUs, summing to 1.8 h.", "Together these used 36 vCPU-hours.", "Its runs, timed or not, include those on the perfect crystal."]}}